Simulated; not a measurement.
{"formula": "CaPd2O4", "space_group": "I4_1/a", "property": "magnetic moments under pressure", "method": {"name": "r²SCAN, from cells of slightly less and more volume with the shape and atoms relaxed, at 0 K", "program": "dft", "known_error": "In our tests of r²SCAN on three strongly magnetic metals, the net moment's fall with pressure was within 12% of the measured one in two of them, but three times too small in YFe₂, and in 29 crystals whose d ln m/d ln V was 1 or more, another meta-GGA found no magnetic order in half, and typically differed by a factor of two in the rest."}, "notes": ["The remaining notes are on the crystal's structure and ground state.", "Without a U, r²SCAN can turn an insulating oxide or halide with moments into a metal.", "r²SCAN can give a metal moments that are too large, or that the real one lacks, and can choose the wrong order."], "structure": {"origin_choice": 2, "cell": {"a": 5.777, "c": 10.182}, "sites": [["Ca", "4a", 0, 0.25, 0.125], ["Pd", "8d", 0, 0, 0.5], ["O", "16f", 0.153, 0.0446, 0.3285]], "relaxed_in": "r²SCAN", "starting_structure": "a calculated one from the Alexandria database"}, "values": {"log_moment_slope_with_log_volume": 3.5, "hydrostatic_bulk_modulus_GPa": 107}, "ground_state": {"method": "r²SCAN", "program": "dft", "energy_above_hull_meV_per_atom": 90, "magnetic_order": "ferromagnetic"}, "notes_on_the_results": {"notes": ["With 2% less and more volume (steps of 0.02 in ln V), and the shape and atoms relaxed, in the same magnetic order, the pressure changes by +2.24 and −2.04 GPa, which is a bulk modulus of 107 GPa. Each 1% of volume changes a by 0.41% and c by 0.17%.", "The integral of the spin density's size, which is 0.21 μB per atom, changes by −7.50% when squeezed and by +6.50% when stretched, so d ln m/d ln V is 3.50. The net moment changes by −0.108 and +0.093 μB per formula unit."]}, "run_times": {"this_property": ["r²SCAN relaxation in a fixed cell, 5 runs (14 atoms, 576 k-points, spin-polarised): from 12 s (1 step) to 26 s (4 steps) on 16 vCPUs (AMD EPYC), summing to 1.8 min."]}}